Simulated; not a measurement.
{"formula": "Sr11Ga4Sn3", "space_group": "Fm-3m", "property": "dilute substitutional solute", "of": {"solute": "Ta"}, "method": {"name": "r²SCAN supercell, relaxed in a fixed cell and corrected for its strain", "program": "dft", "known_error": "In pure non-magnetic metals, plain r²SCAN missed 22 measured heats of solution by 0.13 eV on average and up to 0.5, 32 changes of volume by 0.6 Å³ and up to 3.8, with transition metals' the worst, and 18 bindings with a vacancy by 0.07 eV and up to 0.2, and all three heats at saturation were 0.3 to 0.7 eV too high; no compound was checked; no magnet was checked in this functional."}, "notes": ["One atom of Ta took the place of one of Sr or Ga or Sn in an antiferromagnetic supercell of 72 atoms that repeats every 12.2 Å, and the atoms were relaxed in the fixed cell. Each of nine unlike sites was calculated.", "An element's sites are numbered in the order in which the structure lists them.", "The values leave out spin–orbit coupling."], "caution": "Some of these results are doubtful; see the notes after them.", "structure": {"cell": {"a": 17.218}, "sites": [["Sr", "4a", 0, 0, 0], ["Sr", "4b", 0.5, 0.5, 0.5], ["Sr", "32f", 0.3691, 0.3691, 0.3691], ["Sr", "48h", 0, 0.1668, 0.1668], ["Ga", "32f", 0.1944, 0.1944, 0.1944], ["Sn", "24e", 0.2836, 0, 0]], "relaxed_in": "r²SCAN", "starting_structure": "a calculated one from the Materials Project"}, "values": {"replaces": "Sr", "site": ["Sr", "4a", 0, 0, 0], "heat_of_solution_from_its_element_eV": 2.55, "chemical_potential_of_the_replaced_atom_for_that_heat_from_its_element_eV": 0.0, "heat_of_solution_at_saturation_eV": 2.55, "change_of_volume_Å3_per_solute_atom": -36.9, "solute_moment_μB": 3.2}, "ground_state": {"method": "r²SCAN", "program": "dft", "energy_above_hull_meV_per_atom": 16, "magnetic_order": "antiferromagnetic"}, "notes_on_the_results": {"notes": ["Its heat of solution on Sr1 is 2.55 eV, counted from bcc Ta (space group Im-3m). That is for the growth of the host that favours the solute most, with a chemical potential, counted from the element at 0 K, of 0.00 eV for Sr, in equilibrium with elemental Sr. The heat would be 2.87 eV on Ga, 2.94 eV on Ga, 3.33 eV on Sn, 3.57 eV on Sr4, 3.59 eV on Sr4, 4.10 eV on Sr3, 4.12 eV on Sr3 and 4.65 eV on Sr2, in the growth that favours each. None of the compounds of Ta that were calculated would form first in that growth, so the heat at saturation is the same. The higher the heat at saturation, the less dissolves.", "With the Ta on Sr1, relaxing moves the nearest atoms: 12 Sr by 0.17 to 0.27 Å inwards. The Ta stays on the site, and as nearest neighbours has 12 Sr at 3.79 to 3.90 Å. By the cell's stress and the host's bulk modulus, each atom of Ta would shrink the crystal by 36.9 Å³, or 104% of a mean atom's volume. For the fixed cell's strain, 0.03 eV has been taken off its energy there. For a large misfit, larger cells changed the heats by up to 0.2 eV in our three tests, and may change them by more. One Sr lies 12.2 Å away, about as far as the supercell reaches, yet its bond to one Sr, which is 8.1 Å from the defect, goes from 4.06 to 4.22 Å. So the distortion may be that of the defect and its copies together, and a lone one's may differ. The Ta has a moment of 3.21 μB. A real solute's may fluctuate or be screened, which this calculation can't show, and its size and heat depend on it. The cell has a net moment of 7.02 μB, along the solute's.", "On Ga the Ta would change the volume by +17.3 Å³, has a moment of 1.10 μB, and has 3 Ga at 2.60 Å. On Ga it would change the volume by +17.4 Å³, has a moment of 1.07 μB, and has 3 Ga at 2.60 Å. On Sn it would change the volume by +5.2 Å³, has a moment of 2.93 μB, and has 9 Sr at 3.46 to 3.93 Å. On Sr4 it would change the volume by −40.9 Å³, has a moment of 1.83 μB, and has 2 Ga at 3.01 Å, 2 Sn at 3.18 Å and 6 Sr at 3.34 to 4.10 Å.", "With the Ta on Sr4, a check fails. Of the 55 atoms over 5.7 Å away, it moves 1 by more than the 0.5 Å that is allowed. The largest such move is Sr's 0.51 Å, so the supercell may be too small for it, or the crystal unstable. That bears only on a much dearer site's figure.", "No site between the atoms was calculated. Each cell was relaxed again after the Ta had been pushed 0.3 Å off its place, so that no symmetry could hold it. That lowered the cell's energy by 0.09 eV for the lone Ta on Sn, and the results above are for that form. That relaxation also gained 0.08 eV for the lone Ta on Sr1, but a later run or check failed there, so the results above leave that out. A lower form may still have been missed. Zero-point motion and the entropy of vibrations are left out.", "The real host may have no moments, and any that they induce on the solute would then be false too.", "The remaining notes are on the crystal's structure and ground state.", "DFT often gives a metal weak moments that the real one lacks, so this one's may not be real."]}, "run_times": {"this_property": ["Choice of a supercell: 2 s on 16 vCPUs (AMD EPYC).", "r²SCAN single point, 42 runs (72 atoms, spin-polarised): from 53 s to 25 min (both of those: 64 k-points) on 16 vCPUs, summing to 5.3 h.", "r²SCAN single point, 4 runs (72 atoms, 64 k-points, spin-polarised): 18 to 33 min each on 32 vCPUs (Intel Xeon), summing to 99 min.", "r²SCAN relaxation in a fixed cell, 29 runs (72 atoms, 16 k-points, spin-polarised): from 66 s (5 steps) to 32 min (6 steps) on 16 vCPUs, summing to 6.1 h.", "Together these used 235 vCPU-hours.", "Its runs, timed or not, include those on the perfect crystal, but not any shared ones behind its elements' energies and its competing phases."]}}